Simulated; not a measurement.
{"formula": "LaNi3Ga", "space_group": "Imma", "property": "relaxed structure and formation energy", "method": {"name": "r²SCAN", "program": "dft", "known_error": "On alloys and other crystals with few anions or none in our tests, it missed measured formation enthalpies by 0.05 eV per atom and volumes by 1.5% on average. Its competing phases and elements may have used any of our builds. Put on one zero, their energies agreed within 0.13 meV per atom in nine of ten, but about one magnetic run in fifty ended in another state."}, "notes": ["A learned potential took the relaxation's first steps, and DFT finished it. No distortion of lower symmetry was looked for, except any that an order of spins or orbitals brings, so the crystal may be unstable against one.", "The hull is built from a list of measured and predicted phases of these elements, in the same method. Most of those were relaxed by a learned potential and then loosely by DFT, which in a few left the potential's cell as it was.", "In our tests the cohesive energies of 22 transition metals missed by 0.4 eV per atom on average, and a compound carries its elements' errors in proportion.", "The states at the Fermi level are averaged over about 0.1 eV.", "A label such as Ni1 counts that element's sites, in the structure's order.", "The formation energy is relative to double hcp La, ferromagnetic fcc Ni and α-Ga.", "Our list of phases has no other structure of this formula, so none was compared."], "values": {"formation_energy_eV_per_atom": -0.386, "energy_above_hull_meV_per_atom": 64, "cohesive_energy_eV_per_atom": 4.53, "band_gap_eV": 0.0, "states_at_fermi_level_per_eV_per_atom": 0.53, "unenhanced_sommerfeld_coefficient_mJ_per_K2_per_mol_of_atoms": 1.26, "density_g_per_cm3": 7.6, "volume_Å3_per_atom": 16.81, "magnetic_order": "none", "dimensions_of_bonding": 3, "is_polar": false, "nearest_neighbours_Å": {"Ni–Ni": 2.37, "Ni–Ga": 2.38, "La–Ni": 3.04}, "neighbours": {"La": "11 Ni at 3.04 to 3.33 Å and 4 Ga at 3.28 Å", "Ni1": "6 Ni (4 at 2.37 and 2 at 2.83 Å), 2 Ga at 2.49 Å and 3 La (2 at 3.04 and 1 at 3.11 Å)", "Ni2": "4 Ni (2 at 2.37 and 2 at 2.48 Å), 2 Ga at 2.38 Å and 4 La (2 at 3.05 and 2 at 3.33 Å)", "Ga": "6 Ni (4 at 2.38 and 2 at 2.49 Å) and 4 La at 3.28 Å"}, "lowest_mixture_of_other_formulas": [{"formula": "LaNi4Ga", "space_group": "Cmmm", "share_of_atoms": 0.8, "formation_energy_eV_per_atom": -0.408, "structure_is_by_analogy": true}, {"formula": "LaNiGa", "space_group": "P2_1/c", "share_of_atoms": 0.2, "formation_energy_eV_per_atom": -0.615, "structure_is_from": "the Materials Project"}], "energy_above_that_mixture_meV_per_atom": 64}, "structure": {"cell": {"a": 4.967, "b": 8.379, "c": 8.076}, "sites": [["La", "4e", 0, 0.25, 0.4487], ["Ni", "4e", 0, 0.25, 0.8337], ["Ni", "8g", 0.25, 0.5225, 0.25], ["Ga", "4a", 0, 0, 0]], "relaxed_in": "r²SCAN", "before_relaxation": {"source": "a calculated one from the Alexandria database", "space_group": "Imma", "cell": {"a": 5.015, "b": 8.396, "c": 8.159}, "sites": [["La", "4e", 0, 0.25, 0.4518], ["Ni", "4e", 0, 0.25, 0.8319], ["Ni", "8g", 0.25, 0.518, 0.25], ["Ga", "4a", 0, 0, 0]]}}, "notes_on_the_results": {"notes": ["No lower state came from starting with parallel spins."]}, "run_times": {"relaxation_and_ground_state": ["The learned potential PET-OMat, first guess at the structure, which DFT may not use (10 atoms): 10 s on 4 vCPUs (AMD EPYC).", "r²SCAN single point, 5 runs (10 atoms): from 7 s (48 k-points, spin-polarised) to 19 s (180 k-points, spin-polarised, light settings) on 4 vCPUs (AMD EPYC), summing to 66 s.", "r²SCAN relaxation (10 atoms, 256 k-points, 5 steps): 10 s on 16 vCPUs (AMD EPYC).", "r²SCAN single point with band energies (10 atoms, 288 k-points, bands at 228 k-points): 17 s on 16 vCPUs (AMD EPYC).", "Together these used 12 vCPU-minutes."]}}